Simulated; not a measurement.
{"formula": "InBi", "space_group": "F-43m", "property": "band gap", "method": {"name": "HSE06, without phonons or spin–orbit coupling, but for the values that name the coupling", "program": "dft", "known_error": "In our tests HSE06 closed several narrow gaps, of up to 0.3 eV, and an optical one of 0.75 eV. A zero can also be false where the real crystal has a lower symmetry."}, "caution": "The crystal's structure or ground state is in some doubt; see the notes after the results.", "structure": {"cell": {"a": 6.714}, "sites": [["In", "4a", 0, 0, 0], ["Bi", "4c", 0.25, 0.25, 0.25]], "relaxed_in": "r²SCAN+rVV10", "starting_structure": "a calculated one from the Alexandria database"}, "values": {"band_gap_eV": 0.0, "band_gap_with_spin_orbit_eV": 0.0}, "ground_state": {"method": "r²SCAN+rVV10", "program": "dft", "energy_above_hull_meV_per_atom": 0, "band_gap_eV": 0.0, "band_gap_with_spin_orbit_eV": 0.0, "magnetic_order": "none"}, "notes_on_the_results": {"notes": ["The bands touch, cross or nearly do, so any gap is under 0.05 eV.", "The band edges aren't followed once the gap has closed, so how far the bands overlap or have crossed is unknown.", "When HSE06 is made self-consistent with spin–orbit coupling, any gap is still under 0.05 eV.", "The remaining notes are on the crystal's structure and ground state.", "The ground state's bands, in r²SCAN+rVV10, touch or overlap only slightly, and that functional can close a real gap.", "Spin–orbit coupling takes the ground state's density of states at the Fermi level from 0.02 to 0.08 per eV per atom."]}, "run_times": {"this_property": ["HSE06 single point (2 atoms, 6×6×6 k-mesh): 8 s on 16 vCPUs (AMD EPYC).", "HSE06+SOC single point (2 atoms, 6×6×6 k-mesh): 41 s on 16 vCPUs (AMD EPYC).", "Together these used 13 vCPU-minutes."]}}